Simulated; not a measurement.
{"material": "amorphous SiO₂/largely crystalline HfO₂ with an oxide layer of 75% Ti and 25% Pr", "family": "dipole layers between amorphous silica and largely crystalline hafnia", "design": {"dopant": "Ti", "codopant": "Pr", "share": 25}, "added_cations_1e14_per_cm2": {"Pr": 1.81, "Ti": 5.44}, "method": "Learned potentials made this structure. NEP89 quenched the two films, and PET-MAD relaxed them, and then, with every mass set to 25 u, melted the middle of the stack at 5000 K, held it at 3200 K for 4.5 ps, cooled it to 1400 K in 9 ps and then to 100 K, and relaxed it. r²SCAN in our DFT code at 500 eV (PAW, Γ point, dipole correction) then relaxed it for up to 12 steps, towards 0.12 eV/Å. Atoms tagged 0 stayed where the potentials put them, and those tagged 2 moved as one body. The undoped stacks' and crystalline oxides' values were calculated beforehand in our DFT code, with the same PAW files. A threshold shift is the vacuum step of a blank, which is the same stack with a layer of HfO₂, less this stack's. The learned potential is poor for open 4f shells, so it melted La in place of Pr, and only the DFT relaxation tells the two apart. There Pr is trivalent, with its 4f electrons held in the core, so their levels are left out of the gap.", "check_against_measurements": "This method missed its check: for six elements, differences between mean shifts were 0.32 V off, where 0.25 was allowed and predicting no change gives 0.44. That supports a large change's direction, and not its size. The other quantities are unchecked. No measured shift was compared for Pr. Measured with Ti alone, in other stacks: about +0.25 V for 1 nm of its oxide (Maeng et al., Applied Physics Letters 96, 082905, 2010).", "limits": "There is no silicon channel, gate metal or fixed charge, and the layer was put at the interface by hand. The potentials have no explicit long-range electrostatics. PET-MAD's energies favour large dipoles more than r²SCAN's do, so it probably exaggerates differences between layers. The slab's free faces can set its gap. The melt's height is fixed by an assumed volume for each oxide, which the added thickness mostly repeats.", "note": "This is one small glass. Its step scatters from glass to glass by 0.6 to 1.2 V, depending on the layer, so only the mean of many is a prediction. A state's shares are as our DFT code divides it among the atoms, and another division would give other shares.", "caution": "Some of these results are doubtful; see the notes after them.", "zero_of_the_shifts": "The blank only adds HfO₂ to HfO₂, which should shift nothing, yet its vacuum step lies 0.26 ± 0.05 V from that of the stack with no layer, for an unknown cause. So the zero of these shifts is unsure by about that much, and those from the blank were mostly more negative than the measured ones. This layer's mean shift is negative from the blank and positive from the stack with no layer, so the calculation doesn't show which way it moves a threshold.", "threshold_shift_of_all_cells_V": {"mean": -0.144, "standard_error": 0.068, "cells": 127, "mean_from_the_stack_with_no_layer": 0.122}, "r2SCAN": {"vacuum_step_hafnia_less_silica_eV": -1.323, "slab_gap_eV": 3.358, "highest_filled_state_shares": {"O": 0.95, "Si": 0.0, "Hf": 0.04, "Ti": 0.01, "Pr": 0.0}, "lowest_empty_state_shares": {"O": 0.19, "Si": 0.0, "Hf": 0.03, "Ti": 0.77, "Pr": 0.01}, "threshold_shift_V": 0.153, "largest_force_left_eV_per_angstrom": 0.295, "dopants": {"Pr": {"effective_coordination_number": 5.78, "oxygen_bond_angstrom": 2.464, "share_of_its_oxygens_on_Si": 0.23, "share_of_its_oxygens_on_Hf": 0.62}, "Ti": {"effective_coordination_number": 4.24, "oxygen_bond_angstrom": 1.865, "share_of_its_oxygens_on_Si": 0.15, "share_of_its_oxygens_on_Hf": 0.74}}, "Si_O_Si_bridges": 45, "oxygens_on_one_Si": 6, "O_O_bonds": 0}, "structure_from_the_learned_potentials": {"cell_angstrom": [10.5, 10.5, 29.0], "elements": "O O O O O Si Si O O O O O O O Si O O Si O O O Si Si Si Si O O Si O O O Si O Si O O O O O O O Si O O O Si O Si O O Si Si O O Si O Si O O Si Si O O O Si O Si O O Si O Si Hf Hf Hf Hf Hf O O O O Hf O O Hf O Hf Hf Hf O O O O Hf O Hf O O O O O O O O O O O O O O O Hf Hf O Hf O Hf O O O Hf O Hf O O O O Hf O Hf O Hf Hf Hf O O O O O O O O O Hf Ti O O O Ti O Ti O O O Pr O O O O O Ti O Ti Pr Ti O O", "tags": "11101111001111100001111010001011000001101101100001000001001011000110000121212121212221212211122211122221221121121221221211112211111121221221221111111111111111111111111", "positions_angstrom": [[3.095, 8.821, 12.743], [2.361, 7.64, 10.482], [1.946, 4.303, 10.022], [6.349, 4.383, 5.784], [7.167, 8.65, 9.666], [3.165, 7.402, 11.887], [3.281, 3.72, 10.719], [4.311, 4.886, 10.268], [3.03, 7.819, 6.136], [0.044, 4.913, 8.515], [10.446, 0.274, 9.973], [8.013, 3.258, 12.211], [8.762, 9.838, 11.701], [6.47, 5.104, 11.523], [2.607, 10.242, 12.061], [4.617, 9.996, 6.305], [5.6, 1.878, 5.79], [1.66, 4.864, 8.571], [2.139, 3.711, 7.539], [2.832, 3.667, 12.268], [8.184, 7.338, 12.018], [6.562, 3.483, 11.565], [2.47, 8.897, 9.448], [7.954, 4.515, 6.048], [5.458, 5.964, 10.596], [3.749, 8.804, 8.485], [10.024, 2.492, 7.47], [2.183, 3.877, 5.918], [6.418, 2.789, 10.094], [4.959, 3.397, 7.864], [0.983, 10.179, 12.386], [9.473, 3.115, 11.515], [3.728, 3.622, 5.488], [8.817, 10.15, 6.185], [9.662, 0.844, 5.453], [1.021, 2.878, 5.322], [1.15, 9.013, 8.483], [5.381, 2.896, 12.514], [6.167, 6.429, 9.225], [2.187, 6.271, 7.976], [0.064, 4.165, 12.001], [4.702, 1.742, 13.459], [5.723, 0.973, 8.263], [9.639, 8.291, 9.864], [2.756, 10.17, 10.447], [6.803, 7.678, 8.335], [1.872, 5.429, 5.509], [10.202, 9.527, 8.967], [5.679, 7.827, 7.166], [3.464, 0.933, 12.728], [5.149, 3.364, 6.236], [10.038, 2.383, 5.842], [9.385, 9.998, 7.686], [8.171, 4.303, 7.664], [5.798, 0.552, 6.681], [3.878, 2.364, 10.0], [9.48, 3.697, 8.412], [8.848, 3.365, 5.302], [9.96, 1.689, 12.091], [4.233, 8.568, 6.971], [8.345, 8.466, 10.862], [9.233, 3.144, 9.906], [7.244, 10.468, 6.301], [8.555, 5.945, 5.532], [9.135, 7.288, 6.251], [4.31, 2.4, 14.923], [5.239, 2.342, 9.065], [8.223, 7.359, 7.61], [0.26, 7.228, 6.429], [1.817, 6.752, 6.464], [8.934, 8.699, 5.45], [10.133, 0.204, 11.567], [0.935, 1.344, 23.262], [4.999, 5.02, 19.511], [3.53, 3.095, 22.177], [7.505, 6.634, 17.415], [8.778, 6.594, 22.153], [3.726, 3.076, 19.924], [2.413, 4.843, 21.881], [6.224, 3.333, 19.641], [7.658, 4.845, 21.869], [0.007, 1.331, 19.586], [4.9, 3.099, 23.65], [7.342, 10.089, 23.687], [6.194, 1.343, 23.273], [9.061, 10.109, 20.012], [3.53, 6.596, 22.174], [7.827, 10.036, 18.293], [8.776, 10.094, 22.152], [2.087, 3.092, 23.698], [9.578, 0.821, 17.867], [3.865, 8.288, 18.126], [1.764, 1.581, 18.221], [6.195, 4.844, 23.27], [10.145, 3.094, 23.628], [0.939, 4.842, 23.263], [8.932, 8.229, 18.018], [0.784, 6.606, 16.299], [1.049, 3.246, 19.996], [4.94, 1.351, 21.691], [4.94, 8.345, 21.69], [7.344, 6.594, 23.684], [2.085, 6.595, 23.69], [3.807, 10.153, 20.04], [7.659, 8.344, 21.866], [10.187, 1.348, 21.672], [6.454, 2.865, 16.518], [9.054, 3.041, 19.834], [10.188, 8.348, 21.674], [8.533, 6.057, 15.648], [6.389, 8.521, 17.703], [6.196, 8.342, 23.268], [10.304, 4.856, 15.843], [7.343, 3.096, 23.686], [0.939, 8.345, 23.261], [3.838, 6.607, 20.091], [3.528, 10.098, 22.173], [4.899, 10.098, 23.645], [1.492, 4.209, 14.79], [2.084, 10.095, 23.694], [2.674, 10.172, 18.364], [9.133, 6.586, 20.094], [5.358, 1.326, 19.589], [3.501, 6.86, 16.016], [10.146, 6.596, 23.628], [4.899, 6.596, 23.65], [1.026, 6.675, 19.334], [5.241, 8.263, 19.633], [7.625, 0.236, 16.232], [2.188, 6.657, 17.661], [6.363, 6.622, 19.461], [10.127, 4.858, 19.499], [8.776, 3.095, 22.154], [10.306, 8.279, 19.532], [2.412, 1.347, 21.878], [10.187, 4.843, 21.676], [4.546, 9.695, 15.769], [2.414, 8.348, 21.88], [4.938, 4.849, 21.69], [6.355, 10.0, 19.786], [10.143, 10.1, 23.627], [7.658, 1.344, 21.875], [10.3, 5.814, 13.872], [5.688, 0.991, 15.96], [4.852, 8.099, 16.435], [0.942, 4.516, 17.802], [7.09, 1.458, 18.489], [6.1, 6.79, 15.886], [7.336, 3.364, 18.131], [2.412, 6.334, 12.821], [8.843, 6.866, 13.824], [8.701, 4.872, 17.972], [6.176, 4.955, 17.721], [1.548, 8.749, 17.436], [4.789, 4.651, 15.842], [9.512, 2.943, 15.908], [1.09, 10.034, 19.676], [0.188, 0.212, 15.378], [4.725, 7.113, 11.502], [4.427, 0.948, 17.816], [1.458, 4.71, 13.076], [3.508, 4.814, 17.963], [9.376, 1.137, 16.045], [1.116, 8.644, 14.992], [2.265, 3.297, 18.688], [9.491, 8.36, 14.313], [5.876, 0.763, 13.977]]}, "structure_after_r2SCAN": {"cell_angstrom": [10.5, 10.5, 29.0], "elements": "O O O O O Si Si O O O O O O O Si O O Si O O O Si Si Si Si O O Si O O O Si O Si O O O O O O O Si O O O Si O Si O O Si Si O O Si O Si O O Si Si O O O Si O Si O O Si O Si Hf Hf Hf Hf Hf O O O O Hf O O Hf O Hf Hf Hf O O O O Hf O Hf O O O O O O O O O O O O O O O Hf Hf O Hf O Hf O O O Hf O Hf O O O O Hf O Hf O Hf Hf Hf O O O O O O O O O Hf Ti O O O Ti O Ti O O O Pr O O O O O Ti O Ti Pr Ti O O", "tags": "11101111001111100001111010001011000001101101100001000001001011000110000121212121212221212211122211122221221121121221221211112211111121221221221111111111111111111111111", "positions_angstrom": [[3.044, 8.796, 12.694], [2.414, 7.596, 10.446], [1.978, 4.391, 10.04], [6.349, 4.383, 5.784], [7.104, 8.76, 9.564], [3.268, 7.396, 11.825], [3.305, 3.729, 10.703], [4.366, 4.899, 10.327], [3.03, 7.819, 6.136], [0.044, 4.913, 8.515], [10.432, 0.306, 9.93], [7.92, 3.092, 12.199], [8.666, 9.932, 11.606], [6.562, 5.1, 11.515], [2.521, 10.203, 12.0], [4.617, 9.996, 6.305], [5.6, 1.878, 5.79], [1.66, 4.864, 8.571], [2.139, 3.711, 7.539], [2.725, 3.583, 12.198], [8.024, 7.396, 11.821], [6.523, 3.471, 11.523], [2.466, 8.866, 9.426], [7.954, 4.515, 6.048], [5.539, 5.975, 10.605], [3.749, 8.804, 8.485], [10.024, 2.492, 7.47], [2.183, 3.877, 5.918], [6.402, 2.783, 10.06], [4.959, 3.397, 7.864], [0.895, 10.06, 12.288], [9.386, 3.078, 11.5], [3.728, 3.622, 5.488], [8.817, 10.15, 6.185], [9.662, 0.844, 5.453], [1.021, 2.878, 5.322], [1.15, 9.013, 8.483], [5.204, 3.065, 12.384], [6.234, 6.418, 9.227], [2.187, 6.271, 7.976], [-0.176, 4.26, 11.992], [4.54, 1.815, 13.248], [5.723, 0.973, 8.263], [9.597, 8.324, 9.856], [2.711, 10.147, 10.402], [6.803, 7.678, 8.335], [1.872, 5.429, 5.509], [10.202, 9.527, 8.967], [5.679, 7.827, 7.166], [3.313, 0.952, 12.595], [5.149, 3.364, 6.236], [10.038, 2.383, 5.842], [9.385, 9.998, 7.686], [8.171, 4.303, 7.664], [5.798, 0.552, 6.681], [3.851, 2.373, 9.951], [9.48, 3.697, 8.412], [8.848, 3.365, 5.302], [10.003, 1.701, 12.08], [4.233, 8.568, 6.971], [8.253, 8.57, 10.76], [9.198, 3.114, 9.888], [7.244, 10.468, 6.301], [8.555, 5.945, 5.532], [9.135, 7.288, 6.251], [4.164, 2.409, 14.716], [5.224, 2.331, 9.045], [8.223, 7.359, 7.61], [0.26, 7.228, 6.429], [1.817, 6.752, 6.464], [8.934, 8.699, 5.45], [10.089, 0.218, 11.51], [0.925, 1.321, 22.65], [4.992, 4.96, 18.9], [3.519, 3.071, 21.565], [7.467, 6.625, 16.843], [8.768, 6.571, 21.542], [3.751, 3.051, 19.344], [2.403, 4.82, 21.27], [6.241, 3.296, 18.97], [7.648, 4.822, 21.257], [-0.016, 1.326, 19.008], [4.89, 3.075, 23.038], [7.332, 10.065, 23.075], [6.184, 1.32, 22.661], [9.058, 10.048, 19.408], [3.52, 6.573, 21.562], [7.854, 10.002, 17.697], [8.766, 10.071, 21.541], [2.077, 3.069, 23.086], [9.532, 0.787, 17.322], [3.857, 8.373, 17.532], [1.7, 1.546, 17.66], [6.185, 4.821, 22.658], [10.134, 3.071, 23.017], [0.929, 4.818, 22.652], [8.918, 8.19, 17.414], [0.826, 6.456, 16.065], [1.088, 3.187, 19.516], [4.93, 1.327, 21.08], [4.93, 8.321, 21.078], [7.333, 6.571, 23.073], [2.075, 6.571, 23.079], [3.81, 10.136, 19.456], [7.649, 8.32, 21.254], [10.177, 1.324, 21.06], [6.514, 2.978, 15.786], [9.054, 2.989, 19.277], [10.177, 8.325, 21.062], [8.53, 5.918, 15.118], [6.375, 8.508, 17.125], [6.186, 8.318, 22.657], [10.252, 4.783, 15.556], [7.333, 3.072, 23.075], [0.929, 8.322, 22.65], [3.775, 6.598, 19.392], [3.518, 10.074, 21.561], [4.889, 10.074, 23.033], [1.368, 4.204, 14.463], [2.074, 10.072, 23.082], [2.617, 10.19, 17.858], [9.11, 6.576, 19.475], [5.338, 1.331, 18.989], [3.476, 6.896, 15.534], [10.136, 6.572, 23.016], [4.889, 6.573, 23.038], [1.014, 6.532, 18.842], [5.256, 8.287, 19.03], [7.684, 0.16, 15.626], [2.359, 6.713, 17.347], [6.326, 6.606, 18.861], [10.098, 4.825, 18.961], [8.766, 3.072, 21.542], [10.347, 8.245, 18.892], [2.401, 1.323, 21.267], [10.177, 4.819, 21.064], [4.618, 9.736, 15.232], [2.404, 8.325, 21.269], [4.927, 4.826, 21.079], [6.366, 10.013, 19.185], [10.133, 10.077, 23.015], [7.648, 1.32, 21.264], [10.577, 6.347, 13.452], [5.755, 1.018, 15.579], [4.875, 8.126, 15.83], [0.776, 4.232, 17.317], [6.921, 1.407, 17.663], [6.109, 6.799, 15.284], [7.31, 3.361, 17.394], [2.68, 6.221, 12.721], [8.857, 6.933, 13.497], [8.673, 4.861, 17.396], [6.123, 4.952, 17.114], [1.408, 8.654, 17.151], [4.688, 4.699, 15.231], [9.446, 2.88, 15.451], [1.095, 10.063, 19.2], [0.312, 0.148, 14.995], [4.844, 7.192, 11.45], [4.345, 0.96, 17.279], [1.396, 4.797, 12.821], [3.439, 4.777, 17.398], [9.412, 1.053, 15.476], [0.964, 8.392, 14.648], [2.218, 3.24, 18.145], [9.202, 8.439, 14.202], [5.825, 0.911, 13.589]]}, "notes_on_the_results": {"known_limit": "Where our DFT code holds a lanthanide's 4f shell in the core, it uses pslibrary's PAW files with an added f projector. That projector was set by agreement with VASP, so a repeat in VASP isn't wholly independent. "}, "run_times": ["melt and quench of 2 cells with the learned potential PET-MAD, 64 runs (167 atoms): 2,218 to 6,392 s each on 4 vCPUs (AMD EPYC, Intel Xeon).", "r²SCAN relaxation in our DFT code, 128 runs (167 atoms): 130 to 1,013 s each on 16 vCPUs (AMD EPYC, Intel Xeon).", "HSE06 single point in our DFT code, 4 runs (167 atoms): 500 to 757 s each on 16 vCPUs (AMD EPYC)."]}